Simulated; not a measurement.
{"formula": "Al", "space_group": "Fm-3m", "property": "relaxed structure and ground state", "method": {"name": "PBEsol", "program": "dft", "in_general": "The crystal is relaxed with density functional theory in a plane-wave PAW code, using PBEsol, a GGA functional, with spin. DFT starts from a learned potential's guess (PET-MAD or PET-OMat) where that lies near the starting structure, and from the starting structure too where the guess goes far. A few collinear magnetic orders are tried wherever a moment survives, and the relaxation keeps the starting symmetry unless such an order lowers it. All this is at 0 K, for perfectly ordered crystals, without zero-point energy, spin–orbit coupling, a Hubbard U or long-range dispersion forces."}, "values": {"volume_Å3_per_atom": 16.18, "density_g_per_cm3": 2.77, "formation_energy_eV_per_atom": 0.0, "band_gap_eV": 0.0, "magnetic_order": "none"}, "structure": {"cell": {"a": 4.015}, "sites": [["Al", "4a", 0, 0, 0]], "relaxed_in": "PBEsol", "starting_structure": "a measured one from the Crystallography Open Database", "before_relaxation": {"space_group": "Fm-3m", "cell": {"a": 4.05}, "sites": [["Al", "4a", 0, 0, 0]]}}, "measured": ["Measured at 298 K: a = 4.050 Å (Straumanis, Journal of Applied Physics, 1949; COD 9012002). The relaxed volume is 2.6% smaller."], "notes_on_the_results": {"notes": ["Relaxed Al: space group Fm-3m, 1 atom in the primitive cell, 16.18 Å³ per atom, 2.77 g/cm³", "Neighbours: Al has 12 Al at 2.84 Å [cuboctahedron].", "Formation energy: 0.000 eV per atom, from fcc Al (space group Fm-3m).", "Magnetism: no moments survive from a start with parallel spins.", "Band gap (PBEsol): none, so it is a metal. The density of states at the Fermi level, averaged over about 0.1 eV, is 0.40 per eV per atom."]}, "run_times": {"this_calculation": ["PBEsol single point (1 atom, 8×8×8 k-mesh, spin-polarised): 1 s on 4 vCPUs (AMD EPYC).", "PBEsol relaxation, 2 runs (1 atom): 1 s (18×18×18 k-mesh, 4 steps) and 2 s (23×23×23 k-mesh, 3 steps) on 4 vCPUs (AMD EPYC).", "PBEsol single point with band energies (1 atom, 14×14×14 k-mesh, bands at 376 k-points): 1 s on 4 vCPUs (AMD EPYC).", "Together these used 20 vCPU-seconds."]}}